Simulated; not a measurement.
{"formula": "C10H8Cl2MnN2", "space_group": "Pban", "property": "band gap", "method": {"name": "HSE06, without phonons or spin–orbit coupling", "program": "dft", "known_error": "We have no test on such magnets, and in our tests on 44 magnetic insulators of 3d metals HSE06 missed the measured gap by 0.7 eV on average."}, "notes": ["Whether the gap is direct is judged in the zone of the magnetic cell, which is twice as large as the crystal's primitive cell and folds its bands.", "Excitations within a partly filled d shell can absorb light far below this gap.", "The remaining notes are on the crystal's structure and ground state.", "r²SCAN+rVV10 can choose the wrong magnetic order, or give one to a crystal that really has none."], "structure": {"origin_choice": 2, "cell": {"a": 11.564, "b": 11.894, "c": 3.632}, "sites": [["N", "4g", 0.0557, 0.25, 0], ["H", "8m", 0.0468, 0.0844, 0.1616], ["H", "8m", 0.1671, 0.576, 0.1669], ["Mn", "2a", 0.25, 0.25, 0], ["C", "4g", 0.6864, 0.25, 0], ["C", "8m", 0.0043, 0.6573, 0.0869], ["C", "8m", 0.1238, 0.6533, 0.0887], ["Cl", "4j", 0.25, 0.1013, 0.5]], "relaxed_in": "r²SCAN+rVV10", "starting_structure": "a measured one from the Crystallography Open Database"}, "values": {"band_gap_eV": 2.79, "gap_type": "indirect", "least_direct_gap_eV": 2.91}, "ground_state": {"method": "r²SCAN+rVV10", "program": "dft", "energy_above_hull_meV_per_atom": 186, "band_gap_eV": 1.31, "magnetic_order": "antiferromagnetic"}, "run_times": {"this_property": ["HSE06 single point with band energies (92 atoms, 8 k-points, bands at 5 k-points, spin-polarised): 86 s on 32 vCPUs (AMD EPYC)."]}}